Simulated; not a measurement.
{"formula": "La2IrAl3", "space_group": "P6_3/mmc", "property": "plasma frequency and Fermi velocity", "method": {"name": "r²SCAN", "program": "The DFT code and BoltzTraP2 26.3.1", "known_error": "In our tests on 28 metals, its plasma frequencies missed the measured ones by 13% in the median and were mostly too high, most of all in the magnets Fe and FeSn, at 1.7 and 2.6 times the measured."}, "notes": ["BoltzTraP2 interpolated the bands from 180 irreducible k-points. The sums over the Fermi surface are at 300 K, without spin–orbit coupling. The plasma frequency is Drude's, unscreened. All electrons are taken to have one mean free path λ, which isn't calculated. Correlations that make electrons heavier are left out.", "These are the figures of the magnetic order that is given, and can change much with that order."], "caution": "The crystal's structure or ground state is in some doubt; see the notes after the results.", "values": {"plasma_frequency_eV": 2.47, "rms_fermi_velocity_1e5_m_per_s": 2.92, "resistivity_times_mean_free_path_1e-16_ohm_m2": 29.2, "lowest_plasma_frequency_eV": 2.04, "highest_plasma_frequency_eV": 3.16, "resistivity_times_mean_free_path_along_best_axis_1e-16_ohm_m2": 18.6, "resistivity_times_mean_free_path_along_worst_axis_1e-16_ohm_m2": 41.0, "spin_polarisation_of_current_percent": 16}, "structure": {"cell": {"a": 5.814, "c": 8.687}, "sites": [["La", "4f", "1/3", "2/3", 0.0442], ["Ir", "2a", 0, 0, 0], ["Al", "6h", 0.8461, 0.6922, 0.25]], "relaxed_in": "r²SCAN", "starting_structure": "a calculated one from the Alexandria database"}, "ground_state": {"method": "r²SCAN", "program": "dft", "energy_above_hull_meV_per_atom": 20, "magnetic_order": "ferromagnetic", "kind_of_order_is_decided_in_this_method": false}, "notes_on_the_results": {"notes": ["The plasma frequency is 2.04 eV in the ab plane and 3.16 along c, with a root mean square of 2.47.", "The resistivity times λ is 41.0 × 10⁻¹⁶ Ω m² in the ab plane and 18.6 along c, with a harmonic mean of 29.2.", "The mean plasma frequency is 1.88 eV for the majority spin and 1.61 eV for the minority spin, which add in squares. In these sums the two spins have 0.45 and 0.13 states per eV and atom, with root-mean-square velocities of 2.51 and 4.02 × 10⁵ m/s. With one relaxation time, the current's spin polarisation is 16%, in favour of the majority spin.", "The remaining notes are on the crystal's structure and ground state.", "The magnetic order is undecided, since the lowest states are too close to rank with confidence. DFT often gives a metal weak moments that the real one lacks, so this one's may not be real."]}, "run_times": {"this_property": ["r²SCAN single point with band energies, 5 runs (12 atoms, 486 k-points, spin-polarised): from 17 s (bands at 40 k-points) to 40 s (bands at 320 k-points) on 16 vCPUs (AMD EPYC), summing to 2.3 min.", "BoltzTraP2, band interpolation and Boltzmann transport, 3 runs (12 atoms): from 5 s (12 bands, 40 irreducible k-points) to 6 s (14 bands, 180 irreducible k-points) on 4 vCPUs (AMD EPYC), summing to 16 s.", "Together these used 37 vCPU-minutes."]}}